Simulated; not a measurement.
{"formula": "Sr3V2O8", "space_group": "R-3m", "property": "band gap", "method": {"name": "HSE06, without phonons or spin–orbit coupling, but for the values that name the coupling", "program": "dft", "known_error": "In our tests on 35 oxides of early transition metals to which it gave over 4 eV, HSE06's gap was always wider than the measured one, mostly an edge of absorption, by 1.0 eV on average."}, "notes": ["HSE06's band edges were sought on its k-mesh, at points where the ground state's bands lie at or near their edges, and where its own levels pointed to a narrower gap. So a place that symmetry doesn't fix is usually taken from those bands, and is only rough.", "Coordinates of k are in the reciprocal axes of the conventional cell."], "structure": {"cell": {"a": 5.609, "c": 20.119}, "sites": [["Sr", "3a", 0, 0, 0], ["Sr", "6c", 0, 0, 0.202], ["V", "6c", 0, 0, 0.4061], ["O", "6c", 0, 0, 0.322], ["O", "18h", 0.1659, 0.8341, 0.5652]], "relaxed_in": "r²SCAN", "starting_structure": "a measured one from the Crystallography Open Database"}, "values": {"band_gap_eV": 5.29, "gap_type": "indirect", "valence_top_at": "Γ", "conduction_bottom_at": "zone-boundary point k = (0.5, 0, 0.5)", "least_direct_gap_eV": 5.47, "least_direct_gap_at": "near k = (0.38, 0, 1.13)", "band_gap_with_spin_orbit_eV": 5.28}, "measured": ["Measured: band gap 3.45 eV (powder, 295 K, UV-visible diffuse reflectance).", "Measured: band gap 3.75 eV (powder, UV-vis diffuse reflectance).", "Measured: optical gap 3.85 eV (rhombohedral, fundamental absorption boundary, optical absorption)."], "ground_state": {"method": "r²SCAN", "program": "dft", "energy_above_hull_meV_per_atom": 0, "band_gap_eV": 4.1, "magnetic_order": "none"}, "notes_on_the_results": {"notes": ["The gap with spin–orbit coupling is HSE06's, less the 0.01 eV that the coupling takes from the gap in r²SCAN on this structure."]}, "run_times": {"this_property": ["HSE06 single point with band energies (13 atoms, 36 k-points, bands at 3 k-points): 16 s on 16 vCPUs (AMD EPYC).", "r²SCAN+SOC single point with band energies (13 atoms, 4×4×4 k-mesh, with a search for the band edges): 52 s on 16 vCPUs (AMD EPYC).", "Together these used 18 vCPU-minutes.", "Of these, the runs added for a study of the band edges with spin–orbit coupling used 14 vCPU-minutes."]}}